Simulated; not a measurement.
{"formula": "Ca2Ag3Al2", "space_group": "C2/m", "property": "relaxed structure and formation energy", "method": {"name": "r²SCAN", "program": "dft", "known_error": "On alloys and other crystals with few anions or none in our tests, it missed measured formation enthalpies by 0.05 eV per atom and volumes by 1.5% on average. Its competing phases and elements may have used any of our builds. Put on one zero, their energies agreed within 0.13 meV per atom in nine of ten, but about one magnetic run in fifty ended in another state."}, "notes": ["A learned potential took the relaxation's first steps, and DFT finished it. No distortion of lower symmetry was looked for, except any that an order of spins or orbitals brings, so the crystal may be unstable against one.", "The hull is built from a list of measured and predicted phases of these elements, in the same method. Most of those were relaxed by a learned potential and then loosely by DFT, which in a few left the potential's cell as it was.", "In our tests the cohesive energies of 22 transition metals missed by 0.4 eV per atom on average, and a compound carries its elements' errors in proportion.", "The states at the Fermi level are averaged over about 0.1 eV.", "A label such as Ag1 counts that element's sites, in the structure's order.", "The formation energy is relative to fcc Ca, fcc Ag and fcc Al.", "Our list of phases has no other structure of this formula, so none was compared."], "values": {"formation_energy_eV_per_atom": -0.253, "energy_above_hull_meV_per_atom": 64, "cohesive_energy_eV_per_atom": 3.1, "band_gap_eV": 0.0, "states_at_fermi_level_per_eV_per_atom": 0.43, "unenhanced_sommerfeld_coefficient_mJ_per_K2_per_mol_of_atoms": 1.02, "density_g_per_cm3": 4.93, "volume_Å3_per_atom": 22.03, "magnetic_order": "none", "dimensions_of_bonding": 3, "is_polar": false, "nearest_neighbours_Å": {"Ag–Al": 2.68, "Ca–Al": 3.12}, "neighbours": {"Ca": "4 Al (1 at 3.12, 2 at 3.21 and 1 at 3.30 Å), 8 Ag at 3.18 to 3.55 Å and 3 Ca (1 at 3.67 and 2 at 3.88 Å)", "Ag1": "4 Al at 2.68 Å, 2 Ag at 2.83 Å and 6 Ca (2 at 3.51 and 4 at 3.55 Å) [icosahedron]", "Ag2": "3 Al (1 at 2.68 and 2 at 2.71 Å), 3 Ag (1 at 2.83 and 2 at 3.11 Å) and 5 Ca (2 at 3.18, 1 at 3.30 and 2 at 3.50 Å)", "Al": "5 Ag (3 at 2.68 and 2 at 2.71 Å), 4 Ca (1 at 3.12, 2 at 3.21 and 1 at 3.30 Å) and 1 Al at 3.13 Å"}, "lowest_mixture_of_other_formulas": [{"formula": "Ca2Ag3Al", "space_group": "P6_3/mmc", "share_of_atoms": 0.643, "formation_energy_eV_per_atom": -0.317, "structure_is_from": "Alexandria"}, {"formula": "CaAg2Al3", "space_group": "P6/mmm", "share_of_atoms": 0.286, "formation_energy_eV_per_atom": -0.302, "structure_is_from": "Alexandria"}, {"formula": "Ca2AgAl3", "space_group": "P6_3/mmc", "share_of_atoms": 0.071, "formation_energy_eV_per_atom": -0.367, "structure_is_from": "Alexandria"}], "energy_above_that_mixture_meV_per_atom": 64}, "structure": {"cell": {"a": 10.956, "b": 4.34, "c": 7.242, "beta": 116.44}, "sites": [["Ca", "4i", 0.3574, 0, 0.24], ["Ag", "2a", 0, 0, 0], ["Ag", "4i", 0.1367, 0, 0.4358], ["Al", "4i", 0.3673, 0, 0.7907]], "relaxed_in": "r²SCAN", "before_relaxation": {"source": "a calculated one from the Alexandria database", "space_group": "C2/m", "cell": {"a": 11.017, "b": 4.297, "c": 7.338, "beta": 116.04}, "sites": [["Ca", "4i", 0.3594, 0, 0.2355], ["Ag", "2a", 0, 0, 0], ["Ag", "4i", 0.1296, 0, 0.437], ["Al", "4i", 0.3624, 0, 0.7865]]}}, "notes_on_the_results": {"notes": ["No lower state came from starting with parallel or opposed spins."]}, "run_times": {"relaxation_and_ground_state": ["The learned potential PET-MAD, first guess at the structure, which DFT may not use (7 atoms): 15 s on 4 vCPUs (AMD EPYC).", "r²SCAN single point, 8 runs (7 atoms): from 9 s (200 k-points, light settings) to 22 s (200 k-points, spin-polarised, light settings) on 4 vCPUs (AMD EPYC), summing to 1.9 min.", "r²SCAN single point, 5 runs: from 10 s (7 atoms, 672 k-points) to 20 s (14 atoms, 120 k-points, spin-polarised, light settings) on 16 vCPUs (AMD EPYC), summing to 74 s.", "r²SCAN relaxation, 2 runs (7 atoms): 9 s (240 k-points, 4 steps) and 28 s (672 k-points, 8 steps) on 16 vCPUs (AMD EPYC).", "r²SCAN single point with band energies (7 atoms, 288 k-points, bands at 386 k-points): 8 s on 16 vCPUs (AMD EPYC).", "Together these used 40 vCPU-minutes."]}}